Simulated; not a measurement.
{"material": "La(001) on B-ended ScB₂(11−21) (aluminium diboride structure)", "family": "metal films on borides", "design": {"metal": "La(001)", "substrate": "ScB2(11-21):B"}, "interface": "La(001) on B-ended ScB₂(11−21) (aluminium diboride structure)", "metal_structure": "fcc", "model": "A clean film on a clean face, at 0 K. It is strained to a common cell with at least six of its atoms to a layer, and never to a smaller one or a multiple of that, even where the two lattices match, so it usually meets the face at many different sites. The work of adhesion is the work to part them, or twice the metal's surface energy if that is less. The contact angle follows from it by the Young–Dupré equation.", "method": "r²SCAN+rVV10 with PAW at 450 eV, in the DFT code. The learned potential PET-MAD searched for the face's reconstruction and the film's placing, and DFT relaxed the lowest that it found, with the ceramic's lower half held and the film's outer layers rigid. There is no dipole correction. Each material's crystal and surface energy, and an insulator's band edges, were calculated once beforehand, and aren't among this design's timed runs.", "check_against_measurements": {"summary": "The work of adhesion was compared with published wetting, mostly read at second hand (Samsonov 1973, Passerone 2006 and 2007, and others). Nearly all is of liquid drops, whose works were divided by 0.78, the median ratio of the liquids' measured tensions to the calculated surface energies. On 18 pairs, changes were 1.21 J/m² off, against 1.36 for predicting none. All 18 were calculated to wet fully, though 13 were measured at over 90°, perhaps on oxidised faces. Each value is then twice the metal's surface energy, whatever the substrate. With one disputed pair, Cu on TiB₂, the method is no better than predicting no change. The height is unchecked. Those pairs are all on TiB₂, ZrB₂ and HfB₂, so the other borides are unchecked, as are films of Sb, Bi and compounds.", "properties": {"work of adhesion": {"bar": "missed, with an error in a change of 1.21 J/m² where at most 0.45 was allowed, and 55% of signs right where 80% were needed", "least_change_taken_as_resolved": "1.3 J/m²"}}}, "warnings": ["This face's ending names its highest atoms, or an ionic crystal's highest cation, which needn't make up its whole outer plane."], "caution": "Some of these results are doubtful; see the notes after them.", "work_of_adhesion_J_per_m2": 1.68, "work_to_part_J_per_m2": 3.46, "work_to_part_before_sides_relax_J_per_m2": 4.62, "work_to_part_by_PET_MAD_J_per_m2": 3.13, "given_back_as_sides_relax_J_per_m2": {"film": 0.75, "ceramic": 0.4}, "contact_angle_degrees": 0, "metal_surface_energy_J_per_m2": 0.84, "ceramic_surface_energy_mean_of_both_faces_J_per_m2": 3.21, "first_layer_above_highest_ceramic_atom_angstrom": 1.74, "first_layer_to_nearest_ceramic_atom": {"La–B": {"least_angstrom": 2.63, "mean_angstrom": 2.74, "film_atoms": 6, "film_atoms_near_the_least": 6, "near_means_within_angstrom": 0.35}, "La–Sc": {"least_angstrom": 3.36, "mean_angstrom": 3.49, "film_atoms": 6, "film_atoms_near_the_least": 5, "near_means_within_angstrom": 0.35}}, "in_the_top_angstrom_of_a_cell_of_the_bare_face": "2 B and 1 Sc", "area_angstrom2": 83.8, "film_principal_strains": [0.0396, -0.018], "angle_as_laid_between_film_shortest_in_plane_bond_and_face_shortest_repeat_degrees": 11.4, "k_mesh": [5, 2, 1], "crystals": ["ScB₂ is indexed in P6/mmm, with a = 3.139 Å, c = 3.518 Å, as DFT relaxed it. It started from the Crystallography Open Database's entry 1510831, which PET-MAD relaxed first."], "structure_relaxed_by_PET_MAD": {"cell_angstrom": [[3.136, 4.443, 0.0], [-12.589, 8.885, 0.0], [0.0, 0.0, 28.952]], "elements": ["B", "B", "B", "B", "B", "B", "B", "B", "Sc", "Sc", "Sc", "Sc", "B", "B", "B", "B", "B", "B", "B", "B", "Sc", "Sc", "Sc", "Sc", "B", "B", "B", "B", "B", "B", "B", "B", "Sc", "Sc", "Sc", "Sc", "B", "B", "B", "B", "B", "B", "B", "B", "Sc", "Sc", "Sc", "Sc", "B", "B", "B", "B", "B", "B", "B", "B", "Sc", "Sc", "Sc", "Sc", "B", "B", "B", "B", "B", "B", "B", "B", "Sc", "Sc", "Sc", "Sc", "La", "La", "La", "La", "La", "La", "La", "La", "La", "La", "La", "La", "La", "La", "La", "La", "La", "La", "La", "La", "La", "La", "La", "La"], "positions_angstrom": [[-2.85, 4.317, 13.231], [-4.393, 8.73, 13.205], [-9.108, 8.721, 13.308], [1.873, 4.319, 13.26], [-1.889, 5.679, 13.233], [-6.562, 5.655, 13.206], [-8.133, 10.098, 13.307], [-0.309, 1.23, 13.261], [-2.073, 8.12, 12.64], [-6.788, 8.12, 12.695], [-8.374, 12.568, 12.658], [-0.519, 3.696, 12.635], [-0.778, 6.101, 11.959], [-5.481, 6.097, 11.944], [-7.069, 10.542, 11.992], [0.776, 1.668, 11.928], [-2.874, 3.13, 11.96], [-4.445, 7.563, 11.946], [-9.166, 7.569, 11.994], [1.823, 3.151, 11.929], [1.553, 5.56, 11.198], [-3.161, 5.56, 11.175], [-4.743, 10.004, 11.177], [-9.449, 9.997, 11.23], [-1.827, 3.513, 10.492], [-3.405, 7.956, 10.488], [-8.121, 7.96, 10.513], [-9.703, 12.398, 10.496], [-0.788, 4.986, 10.493], [-5.502, 4.984, 10.489], [-7.086, 9.426, 10.514], [-11.798, 9.431, 10.497], [-4.193, 2.96, 9.782], [-5.774, 7.404, 9.784], [-10.487, 7.403, 9.796], [0.52, 2.962, 9.776], [0.244, 5.374, 9.064], [-4.471, 5.374, 9.064], [-6.051, 9.817, 9.064], [-10.766, 9.817, 9.064], [-1.846, 2.413, 9.064], [-3.426, 6.855, 9.064], [-8.141, 6.855, 9.064], [-9.72, 11.298, 9.064], [-0.516, 0.364, 8.363], [-2.096, 4.807, 8.363], [-6.81, 4.807, 8.363], [-8.39, 9.25, 8.363], [-2.374, 7.225, 7.606], [-7.089, 7.225, 7.606], [-8.668, 11.668, 7.606], [-0.794, 2.782, 7.606], [-4.467, 4.26, 7.607], [-6.047, 8.702, 7.607], [-10.762, 8.702, 7.607], [0.248, 4.26, 7.607], [-3.152, 2.225, 6.86], [-4.732, 6.668, 6.86], [-9.447, 6.668, 6.86], [1.563, 2.225, 6.86], [1.367, 4.654, 6.289], [-3.348, 4.654, 6.289], [-4.927, 9.096, 6.289], [-9.642, 9.096, 6.289], [-0.79, 1.596, 6.289], [-2.37, 6.038, 6.289], [-7.085, 6.038, 6.289], [-8.664, 10.481, 6.289], [-5.724, 4.04, 5.5], [-7.304, 8.483, 5.5], [-12.018, 8.483, 5.5], [-1.009, 4.04, 5.5], [-8.541, 9.35, 16.032], [-5.614, 10.62, 14.677], [-9.172, 13.136, 15.915], [-7.582, 15.334, 14.516], [-16.815, 15.193, 14.582], [-12.193, 15.255, 14.602], [-6.757, 11.404, 18.41], [-6.185, 7.676, 18.089], [-11.504, 14.753, 18.551], [-11.077, 11.114, 18.363], [-15.121, 17.3, 17.947], [-14.701, 13.678, 17.905], [-8.509, 9.297, 20.836], [-4.843, 10.037, 20.836], [-12.705, 12.258, 20.836], [-9.039, 12.999, 20.836], [-16.902, 15.22, 20.836], [-13.236, 15.96, 20.836], [-6.941, 11.518, 23.452], [-6.411, 7.816, 23.452], [-11.138, 14.48, 23.452], [-10.607, 10.778, 23.452], [-15.334, 17.441, 23.452], [-14.803, 13.739, 23.452]]}, "structure_relaxed_by_DFT": {"cell_angstrom": [[3.136, 4.443, 0.0], [-12.589, 8.885, 0.0], [0.0, 0.0, 28.952]], "elements": ["B", "B", "B", "B", "B", "B", "B", "B", "Sc", "Sc", "Sc", "Sc", "B", "B", "B", "B", "B", "B", "B", "B", "Sc", "Sc", "Sc", "Sc", "B", "B", "B", "B", "B", "B", "B", "B", "Sc", "Sc", "Sc", "Sc", "B", "B", "B", "B", "B", "B", "B", "B", "Sc", "Sc", "Sc", "Sc", "B", "B", "B", "B", "B", "B", "B", "B", "Sc", "Sc", "Sc", "Sc", "B", "B", "B", "B", "B", "B", "B", "B", "Sc", "Sc", "Sc", "Sc", "La", "La", "La", "La", "La", "La", "La", "La", "La", "La", "La", "La", "La", "La", "La", "La", "La", "La", "La", "La", "La", "La", "La", "La"], "positions_angstrom": [[-2.883, 4.342, 13.229], [-4.411, 8.748, 13.184], [-9.091, 8.715, 13.247], [1.866, 4.312, 13.255], [-1.921, 5.704, 13.229], [-6.585, 5.668, 13.186], [-8.121, 10.089, 13.246], [-0.302, 1.241, 13.254], [-2.093, 8.133, 12.665], [-6.788, 8.118, 12.672], [-8.377, 12.568, 12.677], [-0.541, 3.71, 12.662], [-0.799, 6.114, 11.944], [-5.497, 6.109, 11.921], [-7.088, 10.552, 11.937], [0.76, 1.681, 11.917], [-2.892, 3.148, 11.944], [-4.462, 7.575, 11.92], [-9.182, 7.586, 11.937], [1.807, 3.164, 11.917], [1.535, 5.572, 11.207], [-3.176, 5.569, 11.186], [-4.75, 10.008, 11.182], [-9.458, 10.004, 11.218], [-1.828, 3.515, 10.494], [-3.401, 7.956, 10.48], [-8.128, 7.96, 10.489], [-9.712, 12.404, 10.496], [-0.788, 4.987, 10.494], [-5.5, 4.982, 10.48], [-7.087, 9.435, 10.489], [-11.805, 9.438, 10.496], [-4.194, 2.96, 9.781], [-5.778, 7.406, 9.776], [-10.493, 7.406, 9.778], [0.517, 2.963, 9.77], [0.244, 5.374, 9.064], [-4.471, 5.374, 9.064], [-6.051, 9.817, 9.064], [-10.766, 9.817, 9.064], [-1.846, 2.413, 9.064], [-3.426, 6.855, 9.064], [-8.141, 6.855, 9.064], [-9.72, 11.298, 9.064], [-0.516, 0.364, 8.363], [-2.096, 4.807, 8.363], [-6.81, 4.807, 8.363], [-8.39, 9.25, 8.363], [-2.374, 7.225, 7.606], [-7.089, 7.225, 7.606], [-8.668, 11.668, 7.606], [-0.794, 2.782, 7.606], [-4.467, 4.26, 7.607], [-6.047, 8.702, 7.607], [-10.762, 8.702, 7.607], [0.248, 4.26, 7.607], [-3.152, 2.225, 6.86], [-4.732, 6.668, 6.86], [-9.447, 6.668, 6.86], [1.563, 2.225, 6.86], [1.367, 4.654, 6.289], [-3.348, 4.654, 6.289], [-4.927, 9.096, 6.289], [-9.642, 9.096, 6.289], [-0.79, 1.596, 6.289], [-2.37, 6.038, 6.289], [-7.085, 6.038, 6.289], [-8.664, 10.481, 6.289], [-5.724, 4.04, 5.5], [-7.304, 8.483, 5.5], [-12.018, 8.483, 5.5], [-1.009, 4.04, 5.5], [-8.503, 9.325, 15.885], [-5.698, 10.676, 14.614], [-9.568, 13.412, 15.804], [-7.526, 15.296, 14.454], [-16.877, 15.239, 14.622], [-12.265, 15.313, 14.616], [-7.078, 11.606, 18.351], [-6.344, 7.778, 18.328], [-11.264, 14.574, 18.606], [-10.758, 10.91, 18.441], [-15.282, 17.429, 18.051], [-14.653, 13.652, 17.966], [-8.537, 9.334, 20.773], [-4.871, 10.074, 20.773], [-12.733, 12.295, 20.773], [-9.067, 13.036, 20.773], [-16.93, 15.257, 20.773], [-13.264, 15.997, 20.773], [-6.969, 11.555, 23.388], [-6.439, 7.853, 23.388], [-11.166, 14.517, 23.388], [-10.635, 10.814, 23.388], [-15.362, 17.478, 23.388], [-14.831, 13.776, 23.388]]}, "work_of_adhesion_is_capped": "The calculated work to part is larger than the metal's own work of cohesion, so the work of adhesion is the latter. The work to part is the interface's, and a margin of under about 0.1 J/m² doesn't settle which would break first.", "notes_on_the_results": {"warnings": ["The first layer's atoms have moved sideways against one another by 1.6 Å in rms, so that layer has turned or rearranged under the rest of the film, and the results are for that structure. In PET-MAD this placing takes 3.13 J/m² to part, against a median of 3.12 for all 16."]}, "run_times": ["search of a film's placings with PET-MAD (96 atoms): 87 s on 16 vCPUs (AMD EPYC).", "r²SCAN+rVV10 relaxation of a slab, 6 runs (24 to 96 atoms): 61 to 596 s each on 16 vCPUs (AMD EPYC)."]}